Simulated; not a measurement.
{"formula": "AgCd2GaS4", "space_group": "Pmn2_1", "property": "point defect", "of": {"defect": "In on Cd's site"}, "method": {"name": "DD-RSH-CAM supercell at one k-point, with the atoms held where r²SCAN left them after a search in PBEsol, and corrected for its size", "program": "VASP 6.6.1, with our DFT code for the band gap and the permittivities, and pydefect 0.10.1 for the correction", "known_error": "Seventeen donors' levels were 0.19 eV from measured ones on average, but the six deeper than 0.1 eV were 0.4 off and the worst 1.7."}, "notes": ["Charges from +1 to −1 were calculated, in a supercell of 48 atoms whose images lie 9.6 Å apart. There, at one mean-value k-point, away from Γ, VASP relaxed nine defect structures with PBEsol, and then, with r²SCAN, the best at each charge that the defect held. A relaxation stops, often at its first step in the second functional, once it is predicted to gain under 4 meV more in the first or 8 meV in the second, and that gain is counted. One that runs out of steps may have up to 50 meV left. The size correction (after Kumagai and Oba) uses a static permittivity of 8.8 to 9.2 by axis.", "VASP then ran DD-RSH-CAM on four of the defect's structures and on the perfect cell, with the atoms held. Those are the states that were stable in r²SCAN or might become so, and the hybrid hasn't tested any other charge. The valence-band top is the perfect cell's highest level, moved by r²SCAN's step from its k-point to the true top, and the gap of 2.8 eV is DD-RSH-CAM's by our DFT code. DD-RSH-CAM's share of exact exchange falls from 100% at short range to 18% at long range, which is the inverse of the crystal's electronic permittivity, and is half way between at 0.4 Å.", "A DX centre isn't ruled out, since the search has missed that deep state of charge −1 in other such donors. Only the nearest neighbours are listed, so longer bonds may be left out.", "A shallow level's depth isn't the hybrid's own, since the model takes its mass and permittivity from the study in r²SCAN.", "The remaining notes are on the crystal's structure and ground state.", "r²SCAN puts Cu's and Ag's filled d levels too high, so such a compound's gap is typically 0.6 to 1.1 eV too narrow, and can close."], "values": {"host_band_gap_eV": 2.82, "stable_charges": [1, 0], "further_charges_may_be_stable": true, "transition_levels": [{"charges": "+1/0", "above_valence_band_eV": 2.79, "below_conduction_band_eV": 0.03, "kind": "shallow donor"}]}, "structure": {"cell": {"a": 8.178, "b": 6.926, "c": 6.631}, "sites": [["Ag", "2a", 0, 0.1596, 0], ["Cd", "4b", 0.2472, 0.3239, 0.496], ["Ga", "2a", 0, 0.8228, 0.4998], ["S", "2a", 0, 0.1338, 0.6146], ["S", "2a", 0, 0.8201, 0.1557], ["S", "4b", 0.2324, 0.6749, 0.6125]], "relaxed_in": "r²SCAN", "starting_structure": "a measured one from the Crystallography Open Database"}, "ground_state": {"method": "r²SCAN", "program": "our DFT code", "energy_above_hull_meV_per_atom": 0, "magnetic_order": "none"}, "notes_on_the_results": {"notes": ["As the Fermi level rises through the gap, the defect's charge goes from +1 to 0. (+1/0) is shallow: no deeper state of its electron was found, and a hydrogen-like model with a calculated band mass of 0.18 free-electron masses binds it by roughly 0.03 eV. No negative state was found to be stable in the gap (though the crossing (+1/−1) lies only 0.11 eV inside the conduction band).", "Counting from the valence-band top, the study from r²SCAN's energies, in HSE06's gap of 2.2 eV, has (+1/0) shallow, about 0.03 eV from the conduction-band bottom by a hydrogen-like model.", "At a charge of +1, it has 4 S at 2.46 to 2.48 Å, where Cd had 4 S at 2.53 to 2.55 Å."]}, "run_times": {"this_property": ["Our DFT code, r²SCAN DFPT permittivity and Born charges with their ground state (16 atoms, 48 k-points, 180-point k-mesh for the density and further k-points of its own for the field's response): 4.9 min on 16 vCPUs (Intel Xeon).", "Our DFT code, RPA@r²SCAN dielectric matrix at one q-point with its ground state (16 atoms, 2 k-points, 1,567 empty bands, 150 eV screening cutoff): 2.3 min on 16 vCPUs (Intel Xeon).", "Our DFT code, DD-RSH-CAM single point (16 atoms, 36 k-points): 2.9 min on 16 vCPUs (Intel Xeon).", "Our DFT code, r²SCAN single point (16 atoms, 36 k-points): 11 s on 4 vCPUs (AMD EPYC).", "Our DFT code, HSE06 single point (16 atoms, 36 k-points): 1.9 min on 16 vCPUs (AMD EPYC).", "Our DFT code, r²SCAN single point with band energies (16 atoms, 54 k-points, bands at 4 k-points): 26 s on 4 vCPUs (AMD EPYC).", "Our DFT code, r²SCAN DFPT Γ-point phonons, permittivity and Born charges with their ground state (16 atoms, 48 k-points, 180-point k-mesh for the density and further k-points of its own for the field's response): 3.2 min on 16 vCPUs (AMD EPYC).", "pydefect, finite-size charge corrections, 16 runs: 2 to 3 s each on 4 vCPUs (AMD EPYC), summing to 40 s.", "Its runs, timed or not, include those on the perfect crystal, and the semilocal search for the defect's structures."]}}